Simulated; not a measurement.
{"material": "amorphous Sn₇₉Si₂₁ oxide", "family": "amorphous oxide semiconductors", "design": {"base": "Sn", "second": "Si", "second_percent": 21, "third": null, "third_percent": 0, "fourth": null, "fourth_percent": 0}, "nominal_atomic_percent": {"O": 66.67, "Si": 7.0, "Sn": 26.33}, "method": "One cell of this glass, which learned potentials quenched from the melt and DFT then relaxed. One cell's values scatter about the glass's. Springs kept the hot anions from pairing. So fast a quench leaves more disorder than a real glass has, and the composition may really crystallise or unmix. VASP then calculated the cells in r²SCAN+rVV10 at one k-point, without spin. A cell counts as relaxed if no force is over 0.15 eV/Å. A learned potential proposes how the ions follow a strain or a field, and directions in which it slides are pinned. That can leave one cell's modulus a fifth too high. The moduli are Voigt's averages, an upper bound. Neighbours are counted within 1.32 times the cation's usual distance to its three nearest anions, and their means are over the cations. The mean bond length averages each kind of bond's median. The formation energy is from the elements' crystals and molecules, whose runs had their own cutoff and k-meshes, with no correction. The electrons' responses are plain r²SCAN's. ε∞ is from our DFT code, by perturbation theory on a 3×3×3 mesh, with the cells as VASP had relaxed them. The ions' part of κ is VASP's, with Born charges from a finite field at one k-point. The spectrum is VASP's, of independent electrons on a 3×3×3 mesh, with the empty bands raised by HSE06's shift. Tauc's line is fitted where α is 30,000 to 200,000 per cm, and no gap is given where it ends well below the cells' lowest transitions. The index is at 633 nm, from our DFT code's ε∞, with that spectrum's dispersion.", "check_against_measurements": {"summary": "Against measurements on dense films and bulk glasses of oxides and oxynitrides, this method's mean error, and its root-mean-square error in a change, were: density 1% low and 5% (45 cases); Young's modulus 18% low and 21% (29 cases); index 1% high and 3% (34 cases); dielectric constant κ 3% low and 37% (76 cases); Tauc gap 13% low and 23% (31 cases, and 1 with no value). Over amorphous materials of all sorts, they were 1% high and 2% for 50 bond lengths, and 1% high and 13% for 53 coordination numbers. No formation energy or thermal conductivity was compared. Those cases had ε∞ from VASP's finite field at one k-point, so the index and κ with our DFT code's ε∞ haven't been compared with measurements.", "properties": {"density": {"bar": "met", "least_change_taken_as_resolved": "12%"}, "Young's modulus": {"bar": "missed, with an error in a change of 21% (23% among films), against a bar of 11% and 64% for predicting no change", "least_change_taken_as_resolved": "26%"}, "refractive index": {"bar": "missed, with an error in a change of 4.1% among films, against a bar of 3.5% and 19% for predicting no change", "least_change_taken_as_resolved": "7%"}, "dielectric constant κ": {"bar": "missed, with an error in a change of 37% (45% among films), against a bar of 15% and 90% for predicting no change", "least_change_taken_as_resolved": "57%"}, "mean bond length": {"bar": "missed, with an error in a change of 2.7% among films, against a bar of 2% and 22% for predicting no change", "least_change_taken_as_resolved": "4%"}, "mean coordination number": {"bar": "missed, with an error in a change of 13% (15% among films), against a bar of 10% and 69% for predicting no change", "least_change_taken_as_resolved": "17%"}}}, "atoms_in_the_cell": {"O": 68, "Si": 7, "Sn": 27}, "density_g_per_cm3": 5.814, "youngs_modulus_gpa": 121.886, "mean_coordination": 5.441, "mean_bond_length_angstrom": 2.003, "formation_energy_ev_per_atom": -1.943, "static_dielectric_constant": 12.952, "refractive_index": 2.034, "tauc_gap_ev": 2.449, "bulk_modulus_gpa": 93.63, "shear_modulus_gpa": 47.499, "electronic_dielectric_constant": 3.946, "hse06_gap_between_levels_at_gamma_ev": 2.012, "failures": [], "structure_from_the_learned_potential": {"cubic_cell_side_angstrom": 10.891, "positions_angstrom": {"O": [[2.321, 7.302, 0.775], [0.029, 9.259, 10.196], [7.63, 3.856, 3.526], [6.738, 6.169, 0.89], [7.204, 4.1, 6.083], [5.842, 7.873, 6.429], [1.753, 3.184, 9.017], [2.769, 5.563, 9.636], [5.418, 6.296, 9.31], [8.957, 7.034, 9.689], [9.644, 9.863, 2.525], [8.299, 7.48, 2.514], [4.565, 3.845, 4.171], [5.278, 2.239, 6.421], [7.279, 10.418, 6.893], [4.434, 10.323, 6.633], [7.954, 7.861, 4.828], [6.908, 9.823, 2.601], [1.388, 3.889, 3.857], [2.161, 5.639, 6.755], [8.188, 9.074, 0.469], [3.213, 2.112, 0.606], [9.154, 4.817, 1.446], [6.864, 3.005, 0.504], [4.418, 10.55, 1.417], [0.653, 7.353, 3.289], [8.826, 0.215, 9.246], [1.347, 4.632, 0.843], [4.42, 4.718, 1.089], [4.148, 8.192, 8.45], [2.274, 2.532, 6.152], [7.841, 1.478, 5.29], [0.758, 7.703, 6.047], [10.468, 5.469, 6.955], [5.892, 0.363, 9.808], [4.504, 4.88, 6.863], [0.033, 0.789, 6.979], [1.055, 1.089, 3.615], [6.176, 1.714, 3.065], [3.577, 0.738, 4.036], [10.373, 2.951, 2.596], [1.612, 10.055, 8.092], [9.585, 3.106, 8.046], [2.563, 10.091, 10.582], [3.452, 7.93, 5.856], [5.246, 9.302, 4.39], [7.352, 4.577, 9.018], [9.32, 2.501, 10.87], [7.034, 2.062, 8.264], [6.939, 8.529, 8.844], [1.739, 9.949, 5.196], [3.758, 1.104, 8.565], [4.652, 7.531, 2.463], [0.839, 0.969, 9.635], [2.975, 5.955, 4.077], [4.825, 3.638, 9.484], [1.037, 7.158, 8.569], [8.054, 6.409, 6.883], [10.357, 2.731, 5.2], [5.155, 8.566, 10.824], [9.826, 9.611, 5.165], [6.204, 6.09, 3.977], [9.764, 5.872, 4.092], [9.547, 8.778, 7.665], [2.487, 9.454, 2.948], [8.085, 0.8, 1.272], [10.619, 6.792, 1.072], [10.513, 4.951, 9.725]], "Si": [[2.184, 10.849, 3.905], [4.728, 8.912, 5.96], [0.376, 2.542, 3.924], [1.17, 10.24, 9.69], [5.5, 7.961, 9.396], [0.785, 6.471, 7.126], [8.3, 10.132, 1.717]], "Sn": [[7.638, 1.471, 10.169], [4.56, 5.493, 2.918], [0.235, 9.661, 6.615], [5.218, 0.07, 3.183], [4.051, 0.651, 10.537], [7.692, 8.476, 6.798], [3.001, 3.855, 10.656], [8.635, 6.659, 0.747], [0.051, 5.155, 2.471], [6.048, 4.767, 10.647], [3.543, 8.718, 1.108], [5.731, 0.558, 7.604], [9.773, 8.243, 3.741], [9.058, 5.405, 8.347], [8.974, 9.163, 9.551], [1.034, 6.386, 10.464], [1.937, 1.467, 7.776], [5.965, 3.74, 7.703], [9.243, 1.826, 6.554], [8.432, 2.966, 1.874], [3.703, 6.316, 8.009], [2.157, 7.89, 4.408], [6.38, 2.749, 4.723], [2.933, 4.223, 5.372], [10.773, 2.93, 9.677], [7.989, 5.582, 4.93], [6.485, 7.97, 3.322]]}}, "structure_relaxed_by_dft": {"cubic_cell_side_angstrom": 10.864, "positions_angstrom": {"O": [[2.334, 7.275, 0.761], [0.034, 9.213, 10.173], [7.624, 3.858, 3.518], [6.712, 6.134, 0.927], [7.239, 4.04, 6.092], [5.796, 7.825, 6.454], [1.753, 3.173, 8.962], [2.755, 5.57, 9.554], [5.414, 6.288, 9.274], [8.914, 7.005, 9.652], [9.635, 9.819, 2.502], [8.271, 7.446, 2.533], [4.573, 3.829, 4.144], [5.27, 2.218, 6.389], [7.206, 10.381, 6.85], [4.377, 10.293, 6.647], [7.94, 7.887, 4.842], [6.895, 9.793, 2.613], [1.392, 3.894, 3.834], [2.138, 5.598, 6.72], [8.165, 9.019, 0.474], [3.169, 2.132, 0.596], [9.143, 4.826, 1.446], [6.835, 3.005, 0.512], [4.401, 10.543, 1.432], [0.67, 7.323, 3.26], [8.801, 0.204, 9.227], [1.345, 4.635, 0.822], [4.394, 4.719, 1.074], [4.114, 8.204, 8.482], [2.283, 2.514, 6.11], [7.844, 1.436, 5.22], [0.741, 7.669, 5.998], [10.408, 5.435, 6.905], [5.868, 0.349, 9.812], [4.508, 4.876, 6.824], [0.039, 0.795, 6.952], [1.056, 1.087, 3.625], [6.164, 1.714, 3.036], [3.587, 0.746, 4.034], [10.358, 2.941, 2.566], [1.61, 10.036, 8.077], [9.554, 3.088, 8.028], [2.558, 10.072, 10.568], [3.425, 7.873, 5.901], [5.217, 9.266, 4.414], [7.332, 4.546, 9.007], [9.292, 2.499, 10.837], [7.005, 2.044, 8.256], [6.916, 8.53, 8.838], [1.775, 9.919, 5.209], [3.746, 1.119, 8.556], [4.651, 7.518, 2.477], [0.819, 0.969, 9.628], [2.993, 5.944, 4.058], [4.806, 3.62, 9.455], [0.988, 7.148, 8.514], [8.004, 6.378, 6.876], [10.324, 2.771, 5.176], [5.163, 8.538, 10.843], [9.866, 9.632, 5.107], [6.197, 6.072, 4.018], [9.76, 5.874, 4.095], [9.512, 8.771, 7.627], [2.486, 9.428, 2.95], [8.062, 0.785, 1.262], [10.59, 6.812, 1.04], [10.49, 4.933, 9.691]], "Si": [[2.191, 10.827, 3.914], [4.693, 8.883, 5.982], [0.379, 2.548, 3.902], [1.165, 10.219, 9.679], [5.483, 7.95, 9.401], [0.76, 6.432, 7.077], [8.281, 10.096, 1.713]], "Sn": [[7.612, 1.462, 10.151], [4.583, 5.479, 2.902], [0.243, 9.632, 6.6], [5.221, 0.065, 3.186], [4.031, 0.668, 10.532], [7.647, 8.445, 6.806], [2.988, 3.872, 10.596], [8.602, 6.663, 0.748], [0.077, 5.177, 2.456], [6.027, 4.759, 10.616], [3.534, 8.702, 1.119], [5.69, 0.551, 7.605], [9.761, 8.22, 3.735], [9.029, 5.372, 8.329], [8.956, 9.131, 9.527], [1.029, 6.397, 10.412], [1.936, 1.456, 7.737], [5.946, 3.719, 7.683], [9.219, 1.833, 6.508], [8.425, 2.976, 1.857], [3.701, 6.347, 7.928], [2.166, 7.858, 4.398], [6.381, 2.728, 4.705], [2.939, 4.212, 5.341], [10.753, 2.916, 9.649], [7.996, 5.542, 4.937], [6.474, 7.95, 3.355]]}}, "run_times": ["r²SCAN response to a field in our DFT code, 4 runs (99 to 102 atoms): 28 to 30 s each on one H100."]}